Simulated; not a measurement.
{"formula": "Mg2Pd8Ag", "space_group": "C2/m", "property": "orbital make-up of the electronic states", "method": {"name": "r²SCAN, with Löwdin's projections of the states", "program": "our DFT code", "known_error": "In our tests on 61 crystals, our DFT code and VASP agreed within 0.05 eV on a centre and 1 point on a share nine times in ten, but another choice of orbitals often changes a share by 10 to 60% of itself, and typically moves a centre by 0.1 eV, or by 0.3 for an early metal's d and 0.7 for a metal's p."}, "notes": ["Our DFT code projects the states on free atoms' orbitals, made orthogonal by Löwdin's method, and our own script averages over energy, so counts and shares are approximate.", "A shell's centre is the mean energy of the middle 80% of its filled states, over all its element's atoms, and its marks are the means around their 10% and 90% points. Its count includes its share of the bonds, so a formally empty shell has one too.", "Energies are from the Fermi level, and states are counted down to −12 eV. A shell may have gaps between its marks, so its centre is a mean and needn't be a level. Weight in a distant band can pull a mark far out, and the centre too.", "Densities of states are of both spins, and are converged to about 5%, except beside narrow peaks and in dips. Those at the Fermi level are averaged over about 0.1 eV, so beside a steep edge they take in its tail.", "The rest of the states lies in shells that aren't named, such as most elements' outer s, or in no orbital, as between the atoms. Most metals' empty p shells aren't projected on, so their neighbours' counts and shares take in part of that weight."], "structure": {"cell": {"a": 14.039, "b": 3.987, "c": 6.302, "beta": 106.99}, "sites": [["Mg", "4i", 0.2757, 0, 0.3483], ["Pd", "4i", 0.0952, 0, 0.4585], ["Pd", "4i", 0.1807, 0, 0.9096], ["Pd", "4i", 0.3581, 0, 0.8065], ["Pd", "4i", 0.4551, 0, 0.2754], ["Ag", "2a", 0, 0, 0]], "relaxed_in": "r²SCAN", "starting_structure": "a calculated one from the Alexandria database"}, "values": {"filled_shells": {"Pd 4d": {"electrons_per_atom": 9.5, "centre_eV": -2.36, "lower_mark_eV": -4.3, "upper_mark_eV": -0.6}, "Ag 4d": {"electrons_per_atom": 9.8, "centre_eV": -4.26, "lower_mark_eV": -5.1, "upper_mark_eV": -2.0}}, "states_at_the_fermi_level_per_eV_per_atom": 0.69, "mean_states_per_eV_per_atom_in_ranges_from_the_fermi_level": {"−1.5 to 0 eV": 1.55, "−0.3 to 0 eV": 0.99, "0 to 0.3 eV": 0.41, "0 to 1.5 eV": 0.3}, "shares_at_the_fermi_level_percent": {"Pd 4d": 83, "Ag 4d": 1, "the rest": 15}, "states_at_the_fermi_level_per_eV_per_atom_of_its_element": {"Pd 4d": 0.79, "Ag 4d": 0.1}}, "ground_state": {"method": "r²SCAN", "program": "our DFT code", "energy_above_hull_meV_per_atom": 27, "magnetic_order": "none"}, "notes_on_the_results": {"notes": ["Within 1.5 eV of the Fermi level the density of states, per eV and atom and averaged over about 0.1 eV, is highest (2.01) at −1.30 eV. Within 1.5 eV of the Fermi level it is lowest (0.25) at +0.35 eV."]}, "run_times": {"this_property": ["Our DFT code, r²SCAN single point with density of states (11 atoms, 486 k-points, 3,179-point k-mesh for the density of states): 70 s on 16 vCPUs (AMD EPYC)."]}}